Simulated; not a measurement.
{"formula": "C8H8ClN3O5Ru", "space_group": "P-1", "property": "orbital make-up of the electronic states", "method": {"name": "r²SCAN+rVV10, with Löwdin's projections of the states", "program": "our DFT code", "known_error": "In our tests on 61 crystals, our DFT code and VASP agreed within 0.05 eV on a centre and 1 point on a share nine times in ten, but another choice of orbitals often changes a share by 10 to 60% of itself, and typically moves a centre by 0.1 eV, or by 0.3 for an early metal's d and 0.7 for a metal's p."}, "notes": ["Our DFT code projects the states on free atoms' orbitals, made orthogonal by Löwdin's method, and our own script averages over energy, so counts and shares are approximate.", "A shell's centre is the mean energy of the middle 80% of its filled states, over all its element's atoms, and its marks are the means around their 10% and 90% points. Its count includes its share of the bonds, so a formally empty shell has one too.", "Energies are from the valence-band top, and states are counted down to −12 eV. A shell may have gaps between its marks, so its centre is a mean and needn't be a level. Weight in a distant band can pull a mark far out, and the centre too.", "The shares of the highest filled and the lowest empty state are means over any states that are degenerate with them. Those within 0.3 eV can differ, since a flatter band nearby can outweigh that state.", "The rest of the states lies in shells that aren't named, such as most elements' outer s, or in no orbital, as between the atoms. Most metals' empty p shells aren't projected on, so their neighbours' counts and shares take in part of that weight.", "The remaining notes are on the crystal's structure and ground state.", "In a crystal of molecules, the gap in r²SCAN+rVV10 was typically 35 to 45% narrower than by G₀W₀ in our tests."], "caution": "Some of these results are doubtful; see the notes after them.", "values": {"filled_shells": {"Ru 4d": {"electrons_per_atom": 6.9, "centre_eV": -2.55, "lower_mark_eV": -7.2, "upper_mark_eV": -0.7}, "C 2p": {"electrons_per_atom": 2.5, "centre_eV": -5.66, "lower_mark_eV": -9.5, "upper_mark_eV": -1.4}, "O 2p": {"electrons_per_atom": 4.4, "centre_eV": -5.18, "lower_mark_eV": -8.7, "upper_mark_eV": -1.4}, "N 2p": {"electrons_per_atom": 3.5, "centre_eV": -5.8, "lower_mark_eV": -10.4, "upper_mark_eV": -1.8}, "H 1s": {"electrons_per_atom": 0.6, "centre_eV": -6.58, "lower_mark_eV": -10.5, "upper_mark_eV": -3.3}, "Cl 3p": {"electrons_per_atom": 5.6, "centre_eV": -1.74, "lower_mark_eV": -3.0, "upper_mark_eV": -0.6}}, "shares_within_0.3_eV_of_the_valence_band_top_percent": {"C 2p": 50, "N 2p": 19, "O 2p": 18, "Ru 4d": 8, "Cl 3p": 4, "the rest": 1}, "shares_within_0.3_eV_of_the_conduction_band_bottom_percent": {"N 2p": 44, "C 2p": 38, "O 2p": 9, "Cl 3p": 2, "Ru 4d": 2, "the rest": 4}, "shares_of_the_highest_filled_state_percent": {"C 2p": 49, "N 2p": 22, "O 2p": 19, "Ru 4d": 6, "Cl 3p": 3, "the rest": 1}, "shares_of_the_lowest_empty_state_percent": {"N 2p": 45, "C 2p": 37, "O 2p": 9, "Ru 4d": 2, "Cl 3p": 2, "the rest": 5}}, "structure": {"cell": {"a": 6.274, "b": 7.887, "c": 11.509, "alpha": 95.46, "beta": 89.7, "gamma": 93.92}, "sites": [["Ru", "2i", 0.0169, 0.2162, 0.2334], ["C", "2i", 0.0065, 0.4379, 0.6489], ["C", "2i", 0.1668, 0.2836, 0.105], ["C", "2i", 0.1864, 0.5079, 0.3975], ["C", "2i", 0.1998, 0.8972, 0.8602], ["C", "2i", 0.1893, 0.0061, 0.225], ["C", "2i", 0.263, 0.737, 0.128], ["C", "2i", 0.2807, 0.2968, 0.6933], ["C", "2i", 0.2935, 0.4556, 0.7548], ["O", "2i", 0.1307, 0.8799, 0.1424], ["O", "2i", 0.2639, 0.3255, 0.0263], ["O", "2i", 0.3388, 0.9643, 0.9144], ["O", "2i", 0.3425, 0.9925, 0.2891], ["O", "2i", 0.4079, 0.2956, 0.4002], ["N", "2i", 0.0992, 0.2885, 0.6278], ["N", "2i", 0.1233, 0.5417, 0.7264], ["N", "2i", 0.2323, 0.3563, 0.3566], ["H", "2i", 0.045, 0.1887, 0.57], ["H", "2i", 0.1878, 0.6503, 0.0587], ["H", "2i", 0.2676, 0.6747, 0.2084], ["H", "2i", 0.2844, 0.5848, 0.463], ["H", "2i", 0.3826, 0.1917, 0.6906], ["H", "2i", 0.4124, 0.5114, 0.8169], ["H", "2i", 0.4054, 0.1736, 0.3639], ["H", "2i", 0.4242, 0.7791, 0.1033], ["Cl", "2i", 0.1643, 0.882, 0.5945]], "relaxed_in": "r²SCAN+rVV10", "starting_structure": "a measured one from the Crystallography Open Database"}, "ground_state": {"method": "r²SCAN+rVV10", "program": "our DFT code", "energy_above_hull_meV_per_atom": 246, "magnetic_order": "none"}, "notes_on_the_results": {"notes": ["What a shell has below the lowest energy that is counted, as in the 2s bands of N, O and F, is left out, so its count can be short. That limit may run through a band here, so the marks and centres of N 2p and H 1s may depend on it."]}, "run_times": {"this_property": ["Our DFT code, r²SCAN+rVV10 single point with density of states (52 atoms, 48 k-points, 315-point k-mesh for the density of states): 3.4 min on 16 vCPUs (Intel Xeon)."]}}